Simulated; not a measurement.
{"formula": "Sc2Ga2Al", "space_group": "Fdd2", "property": "optical response and colour of a metal", "method": {"name": "r²SCAN", "program": "dft", "known_error": "In our tests on 21 metals, its reflectance near 633 nm missed the measured one by 4 percentage points in the median, but by 19 to 28 in copper, TiN and AuAl₂, and in an earlier test by 38 in VN."}, "notes": ["The spectrum is that of independent particles, without local fields or spin–orbit coupling. The free electrons' damping isn't calculated, but taken as 0.1 eV. The transitions between bands are smeared by 0.1 eV, and their lifetimes, which would smooth peaks and dips, are left out.", "A reflectance is a flat surface's at normal incidence, and the colour is that of its mirror reflection in daylight. They and ε are means over polarisations. The film is free-standing and has that mean ε, and the sunlight is AM1.5G. The sphere is far smaller than the wavelength, and a value for a range is a mean over photon energy.", "The lowest plasmon is taken as the first energy at which ε₁ rises through zero with an ε₂ under 2, or under 5 if that zero is sharp. The strongest peak of energy loss can lie far higher. Over 8 eV ε₁ often grazes zero, so the plasmon can be many eV wide, and another zero could have counted. Its energy hasn't been tested against measurement."], "structure": {"cell": {"a": 9.562, "b": 14.212, "c": 5.468}, "sites": [["Sc", "16b", 0.0745, 0.1983, 0], ["Ga", "16b", 0.0685, 0.1206, 0.5125], ["Al", "8a", 0, 0, 0.1759]], "relaxed_in": "r²SCAN", "starting_structure": "a calculated one, made by putting other elements into a structure from the Materials Project or the Crystallography Open Database and relaxing it with the learned potential PET-OMat"}, "values": {"unscreened_plasma_energy_of_free_electrons_eV": 3.27, "least_unscreened_plasma_energy_over_polarisations_eV": 2.38, "polarisation_of_plasmon_and_onset": "along a", "lowest_plasmon_eV": 14.49, "interband_onset_eV": null, "reflectance_percent": {"450 nm": 44, "550 nm": 49, "633 nm": 57, "650 nm": 58}, "permittivity_at_633_nm": {"ε1": -4.8, "ε2": 17}, "interband_ε2": {"0.5 eV": 89, "0.75 eV": 49, "1 eV": 33, "1.25 eV": 33, "1.5 eV": 27, "2 eV": 16, "3 eV": 12, "5 eV": 12}, "plasmonic_quality_−ε1/ε2_at_633_nm": 0.29, "colour_CIELAB": {"L*": 76, "a*": 4, "b*": 7, "C*": 8}, "sunlight_absorbed_by_an_opaque_piece_percent": 41, "daylight_through_a_10_nm_film_percent": 31, "width_of_hyperbolic_range_eV": 0.0, "absorption_of_a_small_sphere_in_water_um2_per_um3": {"400 to 700 nm": 18, "700 to 1350 nm": 5.0}, "mean_interband_ε2_from_800_to_2500_nm": 41}, "ground_state": {"method": "r²SCAN", "program": "dft", "energy_above_hull_meV_per_atom": 57, "magnetic_order": "none"}, "notes_on_the_results": {"notes": ["The free electrons' plasma energy is 3.27 eV (3.8 along a, 2.4 along b and 3.4 along c). The plasmon is given for light polarised along a, where the crystal conducts best. That polarisation's ε₁ first rises through zero at 2.55 eV, but with an ε₂ of 11 that is too damped to count as a plasmon. The lowest zero that is sharp, or has little loss, is the plasmon at 14.49 eV.", "For light polarised along a, the ε₂ of the transitions between bands is already over 1 at 0.3 eV, the lowest energy that is looked at, so no onset is given. A clear window, in which it stays under 1 just above the plasmon, is looked for only where the plasmon lies under 5 eV.", "At 633 nm, depending on the polarisation, it reflects 60% along a, 57% along b and 55% along c, a contrast of 6 points by the unrounded values.", "The absorption of a small sphere of it in water has no strong, clear peak between 0.5 and 5 eV, but rises to 45 μm² per μm³ by 5 eV. The sphere's plasmon needs ε₁ near −3.5 and a small ε₂.", "From 2.28 eV to 2.75 eV, ε₁ is negative for one polarisation and positive for another, and that is the widest of several such stretches. But to count as hyperbolic it has to be larger in size than ε₂ in both, and no such range is 0.05 eV wide. Within that stretch it comes nearest at 2.48 eV, where ε is −0.63 + 12i along a, −1.9 + 13i along b and 2.7 + 14i along c.", "The remaining notes are on the crystal's structure and ground state.", "The crystal lies 57 meV per atom above another structure of this formula, one from Alexandria in space group P4/mbm."]}, "run_times": {"this_property": ["r²SCAN single point with independent-particle optics (10 atoms, 324 k-points, 75 empty bands, k·p interpolation between the k-points): 24 min on 4 vCPUs (AMD EPYC)."]}}